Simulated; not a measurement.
{"formula": "PbZrO3", "space_group": "Pba2", "property": "piezoelectric response", "method": {"name": "r²SCAN, from the Berry phases and stresses of strained cells, the Born charges and the vibrations at Γ, at 0 K", "program": "dft", "known_error": "In our tests of r²SCAN on three crystals like wurtzite, d₃₃ was 2 to 20% from the measured one, and a soft crystal's coefficients, or those whose electrons' and atoms' parts largely cancel, can be much further off."}, "notes": ["The coefficients are the independent ones of one domain, in Voigt's notation, with x along a and y in the plane of a and b. e is for a held strain, and d for a free crystal. Both change sign in the inverted crystal.", "The values leave out spin–orbit coupling.", "The remaining notes are on the crystal's structure and ground state.", "The gap in r²SCAN is typically 20 to 30% too narrow, by our tests.", "With spin–orbit coupling a gap in r²SCAN is usually too narrow, so it needn't be nearer the real one than the gap without."], "caution": "Some of these results are doubtful; see the notes after them.", "values": {"largest_longitudinal_e_C_per_m2": null, "largest_longitudinal_d_pC_per_N": null, "largest_shear_d_pC_per_N": null, "size_of_hydrostatic_d_pC_per_N": null, "largest_longitudinal_g_mV_m_per_N": null, "largest_thickness_coupling_k2_percent": null, "largest_shear_thickness_coupling_k2_percent": null, "largest_clamped_film_e31f_C_per_m2": null, "largest_harvesting_figure_GPa": null, "e_C_per_m2": null, "d_pC_per_N": null}, "structure": {"cell": {"a": 5.948, "b": 11.8, "c": 4.185}, "sites": [["Pb", "4c", 0.1912, 0.1344, 0], ["Zr", "4c", 0.2386, 0.3781, 0.4515], ["O", "2a", 0, 0, 0.3893], ["O", "2b", 0, 0.5, 0.4171], ["O", "4c", 0.0307, 0.2394, 0.4129], ["O", "4c", 0.2162, 0.8655, 0.9325]], "relaxed_in": "r²SCAN", "starting_structure": "a calculated one from the Materials Project"}, "ground_state": {"method": "r²SCAN", "program": "dft", "energy_above_hull_meV_per_atom": 37, "magnetic_order": "none"}, "notes_on_the_results": {"notes": ["The numbers that follow are only as calculated, and are too unsure to count as results. A small error in the forces would change the coefficients e by more than a quarter, mostly through the vibration at 11 cm⁻¹. That vibration's kinetic energy is 59% Pb and 33% O.", "Piezoelectric stress coefficients, with x along a and y in the plane of a and b: e₁₅ = 0.17, e₂₄ = 25.09, e₃₁ = −1.52, e₃₂ = 0.43 and e₃₃ = 5.64 C/m². Strain coefficients, for a free crystal, as calculated but too unsure to count: d₁₅ = 2.9, d₂₄ = 874, d₃₁ = −33.7, d₃₂ = −7.0 and d₃₃ = 53.5 pC/N.", "Elastic constants, with the atoms free and no field: C₁₁ = 187, C₁₂ = 80.4, C₁₃ = 100, C₂₂ = 238, C₂₃ = 89.9, C₃₃ = 180, C₄₄ = 28.7, C₅₅ = 60.4 and C₆₆ = 76.3 GPa.", "The longitudinal e is largest in size along (x, y, z) = (0.00, 0.79, 0.61), at +20.67 C/m². Of that, −0.13 comes from the electrons with the atoms held, and +20.80 from the atoms' shifts, to which the vibration at 11 cm⁻¹ (59% Pb and 33% O, by kinetic energy) gives +18.79.", "A plate's most nearly longitudinal thickness vibration has a coupling k² of up to 22.5%, with the plate's normal along c. Along it, the stiffness against stretching is 180 GPa. A shear thickness vibration's k² is too unsure to count as a result, since a small error in the forces would change it by more than a quarter.", "A clamped film's transverse coefficient e₃₁,f is too unsure to count as a result, since a small error in the forces would change it by more than a quarter.", "The strain coefficients d are too unsure to count one by one, since together they would change by more than a quarter with C₁₁, C₂₂, … C₆₆ each 1 GPa stiffer and the vibrations stiffer by their likely error. Most of that change comes from the vibrations, the lowest of which is at 11 cm⁻¹. So stiffened, the largest longitudinal d would be 50.1 pC/N and the largest shear coefficient would be 99.0 pC/N. A plate's largest voltage coefficient g is less sensitive, and is 56.0 mV m/N in size, with the field along c. The hydrostatic coefficient, which is the polarisation that an equal pressure on all sides gives, is less sensitive, and is 12.8 pC/N in size. For a field along the polar axis, in whichever sense gives the larger result, the least of the three principal strain coefficients is −33.7 pC/N.", "Those oversensitive figures came out as follows: the shear k² 56.5%, e₃₁,f 32.41 C/m², e₃₁,f²/ε 76.5 GPa, the largest longitudinal d 344.4 pC/N and the largest shear coefficient 873.7 pC/N.", "The lowest vibration at Γ, at 11 cm⁻¹, is too near zero to tell whether the crystal would distort.", "The remaining notes are on the crystal's structure and ground state.", "The crystal's relaxation began in space group Pba2 with 40 atoms in the primitive cell, and ended within 0.03 Å of a smaller cell in that group."]}, "run_times": {"this_property": ["r²SCAN DFPT Γ-point phonons, permittivity and Born charges with their ground state (20 atoms, 32 k-points, further k-points of its own for the field's response): 66 s on 16 vCPUs (AMD EPYC).", "r²SCAN DFPT Γ-point phonons with their ground state (20 atoms, 150 k-points): 2.4 min on 16 vCPUs (AMD EPYC).", "r²SCAN single point with Berry-phase polarisation, 7 runs (20 atoms, 90 k-points): 26 to 42 s each on 4 vCPUs (AMD EPYC), summing to 4.1 min.", "Together these used 72 vCPU-minutes."]}}